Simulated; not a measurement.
{"material": "amorphous Al₀.₆Ba₀.₄O₁.₃ on Si", "family": "amorphous insulators on silicon, germanium and other cubic channels", "design": {"channel": "Si", "host": "Al", "guest": "Ba", "share": 0.4, "nitrogen": 0}, "what": "one periodic stack of amorphous Al₀.₆Ba₀.₄O₁.₃ and Si(001), with two interfaces", "formula": "Al30Ba20O81Si88", "method": "A stack is periodic, with two abrupt interfaces on Si(001), and has no native oxide, interlayer, hydrogen or fixed charge. The insulator has just enough extra anions to take the electrons of the faces' cut bonds. The insulator was melted and quenched between the faces by the learned potential PET-MAD, with every mass set to 25 u, under restraints that keep the channel whole, its back bonds free of anions, the anions apart and the film unpolarised. Then r²SCAN relaxed it for up to about eight steps at one k-point, with the channel's inner planes held, and lined up the two sides by the potentials at their atoms. The insulator's edges are medians over 6 cells of the glass alone, which PET-MAD quenched and r²SCAN relaxed. They are from PBE0 with 1/ε∞ of exact exchange, in one snapshot of PET-MAD's zero-point and 300 K vibrations. The channel's edges are HSE06's at r²SCAN's lattice, with the valence edge raised as spin–orbit coupling raises r²SCAN's. The code is our DFT code, but for the channel's lattice and spin–orbit shift and the glass's ε∞, which are VASP's.", "check_against_measurements": {"summary": "This method failed its check, against internal photoemission from one group on 12 channels and photoemission from seven groups on silicon. Between channels, a change in the insulator's conduction edge over the channel's valence edge was 0.68 eV off (root mean square), where 0.5 was allowed and predicting no change gives 0.70. A change of insulator was 0.69 eV off for electrons, against 0.64, and 0.87 for holes, against 0.92. Without silica, both were about twice as far off as predicting no change. Against internal photoemission, the conduction edges of insulators other than silica lay 0.5 eV too low on silicon, on average, and 0.5 eV too high on germanium. Barriers for holes were 0.7 eV too high on average, and Al₂O₃'s and HfO₂'s on silicon 0.9 to 2.3 eV too high. Nine of the alloy channels weren't compared, SiGe among them. The channel's gap, which the barrier for electrons subtracts, is unchecked, as are the density, the permittivity and the bonds.", "properties": {}}, "caveats": ["The potential feels no long-range field, and it sets where the ions near the interface end up, and so the interface's dipole. Melting eight pairs again in r²SCAN moved their mean barriers by up to 0.7 eV, and the standard errors leave that out.", "A stack has a gap if r²SCAN gives it over 0.3 eV at its one k-point. The others are averaged in, and the mean is unsound if they are the majority.", "By our own rule, a cell is partly crystallised if its cations' strongest Bragg peak is over half a perfect crystal's. Glassy ones have 0.15 to 0.4 of it, and some lie between.", "The hybrid's gaps of these glasses can miss those of real films by about 2 eV either way. Silica's is 9.9 eV against a measured 8.9 (Afanas'ev and Stesmans, 2000)."], "why_null": "On silicon, melts by this potential put the conduction edges of Al₂O₃, AlN and ZrO₂ 0.9 to 1.7 eV below those from internal photoemission, so such melts' barriers are left null where the cations are mostly Al or mostly Zr.", "against_photoemission": "This very pair wasn't compared. In the check's Al₂O₃ on Si, the insulator's conduction edge over the channel's valence edge is 1.37 eV below the median of 4 series of measurements (whose values span 0.6 eV), and the barrier for holes is 1.87 eV above the median of 6 series of measurements (whose values span 1.0 eV). This design may miss by another amount.", "this_stack": {"electron_barrier_ev": null, "hole_barrier_ev": null, "r2scan_gap_at_one_k_point_ev": 1.215}, "mean_of_all_stacks": {"electron_barrier_ev": null, "hole_barrier_ev": null, "percent_with_a_gap": 100.0}, "partly_crystallised": false, "strongest_bragg_peak_of_the_cations": 0.216, "mean_atom_of_the_channel_faces": {"bonds_to_insulator_anions": 2.0, "bonds_to_insulator_cations": 0.0, "bonds_along_the_face": 0.0, "share_with_under_four_bonds": 0.0}, "largest_force_left_ev_angstrom": 0.063, "quench_ps": 13.8, "structure_from_learned_potential": {"lattice_angstrom": [[10.88, 0.0, 0.0], [0.0, 10.88, 0.0], [0.0, 0.0, 33.207]], "sites_fractional": [["Si", 0.0056, 0.0262, 0.4094], ["Si", 0.2224, 0.2264, 0.4069], ["Si", 0.016, 0.5103, 0.4107], ["Si", 0.2209, 0.733, 0.4144], ["Si", 0.5129, 0.0172, 0.4054], ["Si", 0.7102, 0.2352, 0.4144], ["Si", 0.52, 0.529, 0.4128], ["Si", 0.7357, 0.7331, 0.4058], ["Si", 0.1235, 0.3763, 0.3674], ["Si", 0.3686, 0.1233, 0.3666], ["Si", 0.1183, 0.8773, 0.3722], ["Si", 0.3711, 0.6308, 0.3722], ["Si", 0.6167, 0.3792, 0.3712], ["Si", 0.8645, 0.1369, 0.3707], ["Si", 0.6271, 0.8772, 0.3666], ["Si", 0.8756, 0.6175, 0.3691], ["Si", 0.9963, 0.251, 0.3278], ["Si", 0.2456, 0.9944, 0.3279], ["Si", 0.9986, 0.7496, 0.329], ["Si", 0.2532, 0.5017, 0.3284], ["Si", 0.4966, 0.2526, 0.3281], ["Si", 0.7532, 0.0033, 0.3275], ["Si", 0.497, 0.7505, 0.3282], ["Si", 0.7476, 0.4955, 0.3284], ["Si", 0.125, 0.125, 0.2867], ["Si", 0.375, 0.375, 0.2867], ["Si", 0.125, 0.625, 0.2867], ["Si", 0.375, 0.875, 0.2867], ["Si", 0.625, 0.125, 0.2867], ["Si", 0.875, 0.375, 0.2867], ["Si", 0.625, 0.625, 0.2867], ["Si", 0.875, 0.875, 0.2867], ["Si", 0.0, 0.0, 0.2457], ["Si", 0.25, 0.25, 0.2457], ["Si", 0.0, 0.5, 0.2457], ["Si", 0.25, 0.75, 0.2457], ["Si", 0.5, 0.0, 0.2457], ["Si", 0.75, 0.25, 0.2457], ["Si", 0.5, 0.5, 0.2457], ["Si", 0.75, 0.75, 0.2457], ["Si", 0.125, 0.375, 0.2048], ["Si", 0.375, 0.125, 0.2048], ["Si", 0.125, 0.875, 0.2048], ["Si", 0.375, 0.625, 0.2048], ["Si", 0.625, 0.375, 0.2048], ["Si", 0.875, 0.125, 0.2048], ["Si", 0.625, 0.875, 0.2048], ["Si", 0.875, 0.625, 0.2048], ["Si", 0.0, 0.25, 0.1638], ["Si", 0.25, 0.0, 0.1638], ["Si", 0.0, 0.75, 0.1638], ["Si", 0.25, 0.5, 0.1638], ["Si", 0.5, 0.25, 0.1638], ["Si", 0.75, 0.0, 0.1638], ["Si", 0.5, 0.75, 0.1638], ["Si", 0.75, 0.5, 0.1638], ["Si", 0.125, 0.125, 0.1229], ["Si", 0.375, 0.375, 0.1229], ["Si", 0.125, 0.625, 0.1229], ["Si", 0.375, 0.875, 0.1229], ["Si", 0.625, 0.125, 0.1229], ["Si", 0.875, 0.375, 0.1229], ["Si", 0.625, 0.625, 0.1229], ["Si", 0.875, 0.875, 0.1229], ["Si", 0.0015, 0.0027, 0.0804], ["Si", 0.248, 0.2497, 0.082], ["Si", 0.9984, 0.5048, 0.081], ["Si", 0.2465, 0.7541, 0.0813], ["Si", 0.5047, 0.0009, 0.082], ["Si", 0.7508, 0.2468, 0.0823], ["Si", 0.5028, 0.5024, 0.0826], ["Si", 0.7497, 0.7501, 0.0798], ["Si", 0.1244, 0.3783, 0.0413], ["Si", 0.3855, 0.1329, 0.0427], ["Si", 0.1289, 0.8828, 0.0375], ["Si", 0.3808, 0.6335, 0.0429], ["Si", 0.6267, 0.3726, 0.043], ["Si", 0.8776, 0.1305, 0.0391], ["Si", 0.6291, 0.8822, 0.0383], ["Si", 0.8774, 0.6292, 0.0368], ["Si", 0.9809, 0.279, 0.9987], ["Si", 0.2802, 0.9996, 0.0008], ["Si", 0.986, 0.7766, 0.9958], ["Si", 0.2781, 0.4843, 0.0064], ["Si", 0.4874, 0.2741, 0.9986], ["Si", 0.7743, 0.9901, 0.9963], ["Si", 0.4788, 0.7781, 0.9999], ["Si", 0.763, 0.4775, 0.0014], ["O", 0.5064, 0.9176, 0.5602], ["O", 0.9678, 0.1324, 0.7662], ["O", 0.136, 0.6383, 0.5285], ["O", 0.2314, 0.5447, 0.9652], ["Al", 0.4961, 0.0978, 0.7354], ["O", 0.9947, 0.4406, 0.4527], ["O", 0.721, 0.3888, 0.589], ["O", 0.9234, 0.3895, 0.7738], ["O", 0.5943, 0.662, 0.5544], ["O", 0.2621, 0.3276, 0.9141], ["O", 0.7385, 0.0416, 0.952], ["Ba", 0.232, 0.7723, 0.6456], ["Al", 0.5429, 0.5245, 0.7585], ["O", 0.0373, 0.2244, 0.9572], ["Al", 0.7149, 0.2436, 0.6127], ["O", 0.3959, 0.1697, 0.7004], ["Al", 0.0228, 0.916, 0.5476], ["Ba", 0.3136, 0.0751, 0.4906], ["O", 0.6364, 0.1737, 0.7297], ["Al", 0.1974, 0.9875, 0.8629], ["O", 0.4372, 0.0864, 0.6201], ["Al", 0.9268, 0.3612, 0.8294], ["Ba", 0.0641, 0.1249, 0.6234], ["O", 0.8917, 0.667, 0.6307], ["Al", 0.1024, 0.7091, 0.9052], ["O", 0.2578, 0.0814, 0.9606], ["O", 0.1355, 0.1082, 0.8911], ["O", 0.3407, 0.7275, 0.5463], ["O", 0.4525, 0.1775, 0.5369], ["O", 0.3815, 0.3812, 0.992], ["O", 0.789, 0.8867, 0.5965], ["O", 0.6873, 0.6433, 0.8931], ["O", 0.2169, 0.5599, 0.6127], ["O", 0.5276, 0.4328, 0.7156], ["O", 0.264, 0.76, 0.4613], ["O", 0.8825, 0.8853, 0.9857], ["O", 0.82, 0.4567, 0.8535], ["Al", 0.8137, 0.6172, 0.8623], ["Ba", 0.4118, 0.6714, 0.8422], ["Ba", 0.8255, 0.6307, 0.5545], ["O", 0.1754, 0.2929, 0.7676], ["Al", 0.7353, 0.8732, 0.8145], ["O", 0.9347, 0.0545, 0.5509], ["O", 0.1674, 0.6169, 0.8059], ["Al", 0.4023, 0.8134, 0.7434], ["O", 0.9009, 0.2097, 0.8456], ["O", 0.9437, 0.9938, 0.453], ["O", 0.8677, 0.3751, 0.9838], ["O", 0.4742, 0.4946, 0.4573], ["Al", 0.6333, 0.3141, 0.704], ["Ba", 0.2165, 0.0678, 0.7464], ["O", 0.1165, 0.6234, 0.4205], ["O", 0.1491, 0.8465, 0.8833], ["O", 0.2778, 0.2707, 0.4492], ["O", 0.4343, 0.1065, 0.7846], ["Ba", 0.9361, 0.982, 0.9093], ["Al", 0.5857, 0.602, 0.9305], ["Al", 0.2513, 0.5963, 0.5626], ["Al", 0.9594, 0.0873, 0.8167], ["Al", 0.6729, 0.7237, 0.742], ["Al", 0.4483, 0.9771, 0.8167], ["Al", 0.8634, 0.7033, 0.6831], ["O", 0.5907, 0.9199, 0.8335], ["O", 0.5333, 0.7337, 0.957], ["O", 0.1196, 0.3182, 0.5957], ["Al", 0.18, 0.1986, 0.9316], ["O", 0.733, 0.9584, 0.5099], ["O", 0.7376, 0.8575, 0.7608], ["O", 0.2097, 0.5878, 0.8894], ["O", 0.5122, 0.6894, 0.7482], ["Al", 0.4819, 0.763, 0.5732], ["O", 0.4838, 0.9389, 0.7214], ["O", 0.5411, 0.2241, 0.9568], ["O", 0.6255, 0.6375, 0.4205], ["O", 0.9234, 0.8565, 0.6759], ["O", 0.862, 0.9649, 0.8294], ["Al", 0.9145, 0.8303, 0.6232], ["Al", 0.8517, 0.8925, 0.4816], ["Al", 0.2554, 0.3986, 0.6], ["O", 0.0766, 0.3968, 0.844], ["O", 0.32, 0.453, 0.5521], ["Al", 0.8323, 0.486, 0.7414], ["O", 0.3644, 0.8599, 0.7925], ["Ba", 0.5543, 0.7909, 0.4849], ["O", 0.7753, 0.39, 0.7033], ["O", 0.9857, 0.6429, 0.872], ["O", 0.704, 0.7135, 0.6901], ["O", 0.0345, 0.7408, 0.9513], ["Ba", 0.8372, 0.072, 0.7084], ["O", 0.6115, 0.1226, 0.4198], ["O", 0.3575, 0.0138, 0.8597], ["O", 0.9263, 0.6013, 0.7183], ["O", 0.782, 0.7868, 0.449], ["O", 0.4533, 0.5274, 0.9111], ["O", 0.5987, 0.2646, 0.6528], ["Ba", 0.7417, 0.313, 0.9139], ["Ba", 0.9509, 0.4153, 0.6462], ["Ba", 0.9428, 0.2325, 0.4887], ["O", 0.167, 0.9193, 0.5245], ["Ba", 0.5546, 0.375, 0.5233], ["O", 0.4572, 0.743, 0.6245], ["Al", 0.7765, 0.0033, 0.5591], ["O", 0.3798, 0.8895, 0.9861], ["O", 0.2713, 0.7646, 0.7182], ["Al", 0.436, 0.2157, 0.6516], ["Ba", 0.2409, 0.4802, 0.4752], ["O", 0.7982, 0.727, 0.8249], ["O", 0.0317, 0.2529, 0.6976], ["Ba", 0.2962, 0.2806, 0.8338], ["O", 0.6821, 0.5079, 0.9614], ["Al", 0.5062, 0.0755, 0.5722], ["Al", 0.0256, 0.2769, 0.7494], ["Ba", 0.5922, 0.9116, 0.6508], ["Ba", 0.2488, 0.5076, 0.7433], ["O", 0.0491, 0.8724, 0.5984], ["Al", 0.107, 0.5491, 0.8484], ["O", 0.6694, 0.1152, 0.58], ["O", 0.7448, 0.2833, 0.4585], ["Ba", 0.5046, 0.0042, 0.9248], ["O", 0.1131, 0.1277, 0.4234], ["O", 0.7035, 0.5669, 0.7616], ["O", 0.9363, 0.8137, 0.5182], ["O", 0.437, 0.4871, 0.7951], ["O", 0.8475, 0.1908, 0.6357], ["O", 0.4504, 0.9549, 0.4438], ["Al", 0.2129, 0.7716, 0.512], ["O", 0.3679, 0.3487, 0.6329], ["Al", 0.3007, 0.4829, 0.922], ["Ba", 0.5599, 0.5284, 0.639], ["Ba", 0.014, 0.7847, 0.7912], ["O", 0.1097, 0.0133, 0.8184]]}, "structure_after_r2scan": {"lattice_angstrom": [[10.88, 0.0, 0.0], [0.0, 10.88, 0.0], [0.0, 0.0, 33.207]], "sites_fractional": [["Si", 0.0071, 0.0215, 0.4083], ["Si", 0.2235, 0.2237, 0.4064], ["Si", 0.0158, 0.5062, 0.4103], ["Si", 0.2202, 0.7289, 0.4135], ["Si", 0.515, 0.0146, 0.4054], ["Si", 0.711, 0.2329, 0.414], ["Si", 0.52, 0.525, 0.4118], ["Si", 0.7355, 0.7289, 0.4051], ["Si", 0.1246, 0.3745, 0.3672], ["Si", 0.3699, 0.1208, 0.3667], ["Si", 0.1194, 0.8741, 0.3715], ["Si", 0.3714, 0.6292, 0.3719], ["Si", 0.6178, 0.3763, 0.3707], ["Si", 0.8651, 0.1341, 0.3709], ["Si", 0.6281, 0.8752, 0.3665], ["Si", 0.8758, 0.6148, 0.3689], ["Si", 0.9961, 0.2496, 0.3278], ["Si", 0.246, 0.994, 0.3275], ["Si", 0.998, 0.7475, 0.3286], ["Si", 0.253, 0.5012, 0.3281], ["Si", 0.4964, 0.251, 0.3278], ["Si", 0.7528, 0.0025, 0.3274], ["Si", 0.497, 0.7498, 0.328], ["Si", 0.747, 0.4945, 0.328], ["Si", 0.125, 0.125, 0.2867], ["Si", 0.375, 0.375, 0.2867], ["Si", 0.125, 0.625, 0.2867], ["Si", 0.375, 0.875, 0.2867], ["Si", 0.625, 0.125, 0.2867], ["Si", 0.875, 0.375, 0.2867], ["Si", 0.625, 0.625, 0.2867], ["Si", 0.875, 0.875, 0.2867], ["Si", 0.0, 0.0, 0.2457], ["Si", 0.25, 0.25, 0.2457], ["Si", 0.0, 0.5, 0.2457], ["Si", 0.25, 0.75, 0.2457], ["Si", 0.5, 0.0, 0.2457], ["Si", 0.75, 0.25, 0.2457], ["Si", 0.5, 0.5, 0.2457], ["Si", 0.75, 0.75, 0.2457], ["Si", 0.125, 0.375, 0.2048], ["Si", 0.375, 0.125, 0.2048], ["Si", 0.125, 0.875, 0.2048], ["Si", 0.375, 0.625, 0.2048], ["Si", 0.625, 0.375, 0.2048], ["Si", 0.875, 0.125, 0.2048], ["Si", 0.625, 0.875, 0.2048], ["Si", 0.875, 0.625, 0.2048], ["Si", 0.0, 0.25, 0.1638], ["Si", 0.25, 0.0, 0.1638], ["Si", 0.0, 0.75, 0.1638], ["Si", 0.25, 0.5, 0.1638], ["Si", 0.5, 0.25, 0.1638], ["Si", 0.75, 0.0, 0.1638], ["Si", 0.5, 0.75, 0.1638], ["Si", 0.75, 0.5, 0.1638], ["Si", 0.125, 0.125, 0.1229], ["Si", 0.375, 0.375, 0.1229], ["Si", 0.125, 0.625, 0.1229], ["Si", 0.375, 0.875, 0.1229], ["Si", 0.625, 0.125, 0.1229], ["Si", 0.875, 0.375, 0.1229], ["Si", 0.625, 0.625, 0.1229], ["Si", 0.875, 0.875, 0.1229], ["Si", 0.0022, 0.0008, 0.0806], ["Si", 0.2494, 0.2478, 0.0822], ["Si", 0.999, 0.503, 0.0811], ["Si", 0.2477, 0.7526, 0.0813], ["Si", 0.505, 0.9998, 0.0822], ["Si", 0.7514, 0.2456, 0.0825], ["Si", 0.5033, 0.501, 0.0827], ["Si", 0.7503, 0.7492, 0.0799], ["Si", 0.1235, 0.3738, 0.0417], ["Si", 0.385, 0.1297, 0.0426], ["Si", 0.128, 0.8792, 0.0375], ["Si", 0.3799, 0.6299, 0.0427], ["Si", 0.6258, 0.3697, 0.0433], ["Si", 0.8764, 0.1266, 0.0394], ["Si", 0.6278, 0.8794, 0.0384], ["Si", 0.8773, 0.6268, 0.0369], ["Si", 0.9803, 0.2735, 0.9991], ["Si", 0.2795, 0.9948, 0.0014], ["Si", 0.9843, 0.7737, 0.9961], ["Si", 0.2761, 0.4796, 0.0069], ["Si", 0.487, 0.2713, 0.9986], ["Si", 0.7728, 0.9868, 0.9964], ["Si", 0.4789, 0.7739, 0.9999], ["Si", 0.7633, 0.4738, 0.0024], ["O", 0.5121, 0.9022, 0.5589], ["O", 0.9667, 0.1165, 0.7638], ["O", 0.1361, 0.6285, 0.5279], ["O", 0.2257, 0.5359, 0.9653], ["Al", 0.4888, 0.078, 0.733], ["O", 0.9946, 0.4354, 0.4523], ["O", 0.7199, 0.3773, 0.5877], ["O", 0.9219, 0.3742, 0.7726], ["O", 0.5964, 0.6477, 0.5539], ["O", 0.2592, 0.3178, 0.9138], ["O", 0.7361, 0.0381, 0.9519], ["Ba", 0.2321, 0.7599, 0.6449], ["Al", 0.5382, 0.5053, 0.757], ["O", 0.034, 0.218, 0.957], ["Al", 0.7133, 0.2317, 0.6107], ["O", 0.3905, 0.1501, 0.6974], ["Al", 0.0242, 0.9067, 0.5476], ["Ba", 0.3065, 0.0624, 0.4876], ["O", 0.6292, 0.1529, 0.7266], ["Al", 0.194, 0.9752, 0.8624], ["O", 0.439, 0.0692, 0.6178], ["Al", 0.9239, 0.3468, 0.8283], ["Ba", 0.0663, 0.1161, 0.6221], ["O", 0.8902, 0.6561, 0.6288], ["Al", 0.0981, 0.6977, 0.9053], ["O", 0.2556, 0.0751, 0.9608], ["O", 0.1344, 0.0963, 0.891], ["O", 0.3426, 0.7148, 0.5447], ["O", 0.4495, 0.1601, 0.5343], ["O", 0.38, 0.3775, 0.9921], ["O", 0.7894, 0.8803, 0.5959], ["O", 0.6819, 0.6252, 0.8921], ["O", 0.2204, 0.5474, 0.6114], ["O", 0.523, 0.4142, 0.714], ["O", 0.2632, 0.7566, 0.4606], ["O", 0.8801, 0.8812, 0.9852], ["O", 0.8176, 0.4426, 0.852], ["Al", 0.81, 0.602, 0.8617], ["Ba", 0.4137, 0.6528, 0.8419], ["Ba", 0.8262, 0.6177, 0.5516], ["O", 0.1726, 0.2763, 0.7664], ["Al", 0.7318, 0.8573, 0.8128], ["O", 0.9378, 0.0463, 0.5507], ["O", 0.1651, 0.6001, 0.8069], ["Al", 0.3968, 0.7938, 0.7426], ["O", 0.8984, 0.1949, 0.8433], ["O", 0.9487, 0.9854, 0.4523], ["O", 0.8678, 0.3713, 0.9847], ["O", 0.4761, 0.4872, 0.4564], ["Al", 0.6275, 0.2959, 0.7021], ["Ba", 0.2103, 0.0505, 0.7438], ["O", 0.1153, 0.6204, 0.4207], ["O", 0.1404, 0.834, 0.8814], ["O", 0.2782, 0.264, 0.4495], ["O", 0.4277, 0.0871, 0.7823], ["Ba", 0.931, 0.9735, 0.9083], ["Al", 0.5831, 0.5938, 0.9313], ["Al", 0.2527, 0.5844, 0.5611], ["Al", 0.9557, 0.073, 0.8145], ["Al", 0.6682, 0.7044, 0.7401], ["Al", 0.4439, 0.9599, 0.8155], ["Al", 0.8599, 0.6883, 0.6813], ["O", 0.5877, 0.9053, 0.8321], ["O", 0.5339, 0.7289, 0.9569], ["O", 0.1135, 0.3108, 0.593], ["Al", 0.1762, 0.1895, 0.9314], ["O", 0.7368, 0.9537, 0.5087], ["O", 0.7311, 0.8377, 0.7594], ["O", 0.2067, 0.5767, 0.8898], ["O", 0.5073, 0.6701, 0.7466], ["Al", 0.4834, 0.7489, 0.5717], ["O", 0.4736, 0.9193, 0.7194], ["O", 0.5396, 0.2225, 0.9562], ["O", 0.6259, 0.6332, 0.4202], ["O", 0.9182, 0.8428, 0.6754], ["O", 0.8594, 0.95, 0.827], ["Al", 0.9131, 0.8195, 0.6224], ["Al", 0.8545, 0.8855, 0.4808], ["Al", 0.253, 0.3854, 0.5974], ["O", 0.0729, 0.382, 0.8439], ["O", 0.319, 0.4404, 0.5503], ["Al", 0.8284, 0.4673, 0.7396], ["O", 0.3617, 0.8402, 0.7919], ["Ba", 0.5564, 0.7863, 0.4842], ["O", 0.772, 0.3658, 0.703], ["O", 0.9815, 0.6274, 0.8728], ["O", 0.7002, 0.6949, 0.6882], ["O", 0.0324, 0.737, 0.9513], ["Ba", 0.8353, 0.0649, 0.7049], ["O", 0.6115, 0.1212, 0.4205], ["O", 0.3546, 0.999, 0.8588], ["O", 0.9216, 0.5797, 0.7149], ["O", 0.7828, 0.7805, 0.4485], ["O", 0.4492, 0.5205, 0.9126], ["O", 0.5954, 0.2503, 0.6504], ["Ba", 0.7411, 0.3063, 0.9156], ["Ba", 0.9465, 0.4034, 0.6444], ["Ba", 0.9449, 0.2234, 0.4863], ["O", 0.1691, 0.9082, 0.5256], ["Ba", 0.5583, 0.3539, 0.5181], ["O", 0.4563, 0.7289, 0.6231], ["Al", 0.7793, 0.9959, 0.558], ["O", 0.3788, 0.8846, 0.9861], ["O", 0.2644, 0.7442, 0.7181], ["Al", 0.4335, 0.1981, 0.649], ["Ba", 0.2427, 0.4742, 0.4734], ["O", 0.7967, 0.7132, 0.8248], ["O", 0.0311, 0.2398, 0.6959], ["Ba", 0.2886, 0.264, 0.8329], ["O", 0.6817, 0.5027, 0.9623], ["Al", 0.5064, 0.0603, 0.5696], ["Al", 0.0237, 0.2622, 0.7478], ["Ba", 0.5922, 0.8961, 0.6495], ["Ba", 0.2417, 0.4951, 0.7436], ["O", 0.0489, 0.8644, 0.5989], ["Al", 0.1037, 0.5338, 0.8496], ["O", 0.6687, 0.106, 0.5776], ["O", 0.7449, 0.2821, 0.4585], ["Ba", 0.5013, 0.0025, 0.9257], ["O", 0.1131, 0.1248, 0.4223], ["O", 0.6994, 0.5479, 0.7598], ["O", 0.9364, 0.8063, 0.5181], ["O", 0.4329, 0.4696, 0.794], ["O", 0.8465, 0.1798, 0.6335], ["O", 0.4542, 0.9498, 0.4439], ["Al", 0.213, 0.7616, 0.5114], ["O", 0.3631, 0.329, 0.6299], ["Al", 0.2972, 0.473, 0.9228], ["Ba", 0.554, 0.5102, 0.6347], ["Ba", 0.0158, 0.7717, 0.7942], ["O", 0.108, 0.0029, 0.8174]]}, "definitions": "The barrier for holes is the channel's valence edge less the insulator's, and that for electrons is the insulator's conduction edge less the channel's. By our own rule, the glass's valence edge passes over one filled level for every 20 anions, which in oxides usually puts it 0.2 to 0.7 eV under the highest, and with nitrogen can put it further. Its conduction edge passes over up to as many empty levels that are spread over fewer than ten atoms.", "run_times": ["r²SCAN and HSE06 on the channel's crystal in our DFT code (8 atoms): 26 s on 16 vCPUs (Intel Xeon).", "melt, quench and vibrations of the glass with PET-MAD, 6 runs (108 atoms): 1,023 to 2,710 s each on 4 vCPUs (AMD EPYC, Intel Xeon).", "r²SCAN relaxation of the glass in our DFT code, 6 runs (108 atoms): 114 to 522 s each on 16 vCPUs (AMD EPYC, Intel Xeon).", "levels of the glass in our DFT code, once with HSE06 and twice with dielectric-dependent PBE0, 6 runs (108 atoms): 257 to 480 s each on 16 vCPUs (Intel Xeon).", "melt and quench of the insulator on the channel with PET-MAD, 10 runs (219 atoms): 889 to 1,910 s each on 16 vCPUs (AMD EPYC, Intel Xeon).", "r²SCAN relaxation of the stack in our DFT code, 10 runs (219 atoms): 110 to 265 s each on 16 vCPUs (AMD EPYC, Intel Xeon)."]}